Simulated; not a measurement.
{"formula": "Ti3Fe2Al3", "space_group": "P-62m", "property": "relaxed structure and formation energy", "method": {"name": "r²SCAN", "program": "dft", "known_error": "On magnetic metals in our tests, it missed measured formation enthalpies by 0.08 eV per atom and volumes by 2% on average. Its competing phases and elements may have used any of our builds. Put on one zero, their energies agreed within 0.13 meV per atom in nine of ten, but about one magnetic run in fifty ended in another state."}, "notes": ["A learned potential took the relaxation's first steps, and DFT finished it. No distortion of lower symmetry was looked for, except any that an order of spins or orbitals brings, so the crystal may be unstable against one.", "The hull is built from a list of measured and predicted phases of these elements, in the same method. Most of those were relaxed by a learned potential and then loosely by DFT, which in a few left the potential's cell as it was.", "In our tests the cohesive energies of 22 transition metals missed by 0.4 eV per atom on average, and a compound carries its elements' errors in proportion.", "The states at the Fermi level are averaged over about 0.1 eV.", "The formation energy is relative to ω-Ti (lower in r²SCAN than its usual form), ferromagnetic bcc Fe and fcc Al.", "Our list of phases has no other structure of this formula, so none was compared.", "r²SCAN puts the magnetic metals Cr, Fe and Co too low in energy beside many of their compounds, so one that has been made can seem unstable, most of all where that element is among its competing phases. In our tests, the formation energies of CoSb, Co₂P, Zr₂Co, HfCo₂, FeGe, FeSi and Cr₃Si lay about 0.1 to 0.2 eV per atom above measured ones, but those of Pt's alloys with Cr or Fe (CrPt₃, FePt, FePt₃ and Fe₃Pt) lay about as far below.", "r²SCAN can give a metal moments that are too large, or that the real one lacks, and can choose the wrong order."], "caution": "Some of these results are doubtful; see the notes after them.", "values": {"formation_energy_eV_per_atom": -0.29, "energy_above_hull_meV_per_atom": 94, "cohesive_energy_eV_per_atom": 4.56, "band_gap_eV": 0.0, "states_at_fermi_level_per_eV_per_atom": 0.61, "unenhanced_sommerfeld_coefficient_mJ_per_K2_per_mol_of_atoms": 1.44, "density_g_per_cm3": 4.65, "volume_Å3_per_atom": 15.01, "magnetic_order": "ferrimagnetic", "kind_of_order_is_decided_in_this_method": false, "net_moment_μB_per_formula_unit": 1.7, "dimensions_of_bonding": 3, "is_polar": false, "nearest_neighbours_Å": {"Ti–Fe": 2.53, "Fe–Al": 2.65}, "neighbours": {"Ti": "4 Fe at 2.53 Å, 6 Al (2 at 2.78 and 4 at 2.90 Å) and 2 Ti at 3.05 Å", "Fe": "6 Ti at 2.53 Å and 3 Al at 2.65 Å", "Al": "2 Fe at 2.65 Å, 4 Al (2 at 2.73 and 2 at 3.05 Å) and 6 Ti (2 at 2.78 and 4 at 2.90 Å)"}, "shortest_distances_of_other_pairs_Å": {"Fe–Fe": 3.05}, "lowest_mixture_of_other_formulas": [{"formula": "Ti2Fe3Al", "space_group": "P6_3/mmc", "share_of_atoms": 0.375, "formation_energy_eV_per_atom": -0.31, "structure_is_by_analogy": true}, {"formula": "Ti5Fe2Al4", "space_group": "Pbam", "share_of_atoms": 0.344, "formation_energy_eV_per_atom": -0.394, "structure_is_from": "our own calculations"}, {"formula": "TiAl2", "space_group": "I4_1/amd", "share_of_atoms": 0.281, "formation_energy_eV_per_atom": -0.471, "structure_is_from": "the Materials Project"}], "energy_above_that_mixture_meV_per_atom": 94}, "structure": {"cell": {"a": 6.747, "c": 3.046}, "sites": [["Ti", "3f", 0.4219, 0, 0], ["Fe", "2d", "1/3", "2/3", 0.5], ["Al", "3g", 0.7661, 0, 0.5]], "relaxed_in": "r²SCAN", "before_relaxation": {"source": "a calculated one from the Alexandria database", "space_group": "P-62m", "cell": {"a": 6.752, "c": 2.987}, "sites": [["Ti", "3f", 0.4231, 0, 0], ["Fe", "2d", "1/3", "2/3", 0.5], ["Al", "3g", 0.7663, 0, 0.5]]}}, "notes_on_the_results": {"notes": ["The magnetic order is undecided, since the lowest states are too close to rank with confidence."]}, "run_times": {"relaxation_and_ground_state": ["The learned potential PET-OMat, first guess at the structure, which DFT may not use (8 atoms): 9 s on 4 vCPUs (AMD EPYC).", "r²SCAN single point, 3 runs (8 atoms, spin-polarised): from 61 s (128 k-points) to 91 s (468 k-points, light settings) on 4 vCPUs (Intel Xeon), summing to 3.9 min.", "r²SCAN relaxation, 5 runs (spin-polarised): from 15 s (8 atoms, 468 k-points, 6 steps) to 1.9 min (32 atoms, 108 k-points, 6 steps) on 16 vCPUs, summing to 3.8 min.", "r²SCAN single point, 12 runs: from 19 s (8 atoms, 468 k-points, light settings) to 75 s (8 atoms, 1,024 k-points, spin-polarised) on 4 vCPUs (Intel Xeon), summing to 8.9 min.", "r²SCAN single point, 9 runs (spin-polarised): from 17 s (16 atoms, 216 k-points, light settings) to 54 s (16 atoms, 512 k-points) on 16 vCPUs, summing to 4.1 min.", "r²SCAN single point with band energies (8 atoms, 1,024 k-points, bands at 176 k-points, spin-polarised): 14 s on 16 vCPUs (AMD EPYC).", "Together these used 3.0 vCPU-hours."]}}